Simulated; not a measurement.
{"material": "amorphous La₀.₈Mg₀.₂O₁.₄ on Ga₂AsSb", "family": "amorphous insulators on silicon, germanium and other cubic channels", "design": {"channel": "Ga2AsSb", "host": "La", "guest": "Mg", "share": 0.2, "nitrogen": 0}, "what": "one periodic stack of amorphous La₀.₈Mg₀.₂O₁.₄ and Ga₂AsSb(001), with two interfaces", "formula": "Ga48La44Mg11As20O89Sb20", "method": "A stack is periodic, with two abrupt interfaces on Ga₂AsSb(001), and has no native oxide, interlayer, hydrogen or fixed charge. Both of the channel's faces end in Ga. The insulator has just enough extra anions to take the electrons of the faces' cut bonds. The channel is an unstrained, ordered cell of eight atoms, and not a random alloy. The insulator was melted and quenched between the faces by the learned potential PET-MAD, with every mass set to 25 u, under restraints that keep the channel whole, its back bonds free of anions, the anions apart and the film unpolarised. Then r²SCAN relaxed it for up to about eight steps at one k-point, with the channel's inner planes held, and lined up the two sides by the potentials at their atoms. The insulator's edges are medians over 6 cells of the glass alone, which PET-MAD quenched and r²SCAN relaxed. They are from PBE0 with 1/ε∞ of exact exchange, in one snapshot of PET-MAD's zero-point and 300 K vibrations. The channel's edges are HSE06's at r²SCAN's lattice, with the valence edge raised as spin–orbit coupling raises r²SCAN's. The code is our DFT code, but for the channel's lattice and spin–orbit shift and the glass's ε∞, which are VASP's.", "check_against_measurements": {"summary": "This method failed its check, against internal photoemission from one group on 12 channels and photoemission from seven groups on silicon. Between channels, a change in the insulator's conduction edge over the channel's valence edge was 0.68 eV off (root mean square), where 0.5 was allowed and predicting no change gives 0.70. A change of insulator was 0.69 eV off for electrons, against 0.64, and 0.87 for holes, against 0.92. Without silica, both were about twice as far off as predicting no change. Against internal photoemission, the conduction edges of insulators other than silica lay 0.5 eV too low on silicon, on average, and 0.5 eV too high on germanium. Barriers for holes were 0.7 eV too high on average, and Al₂O₃'s and HfO₂'s on silicon 0.9 to 2.3 eV too high. Nine of the alloy channels weren't compared, SiGe among them. The channel's gap, which the barrier for electrons subtracts, is unchecked, as are the density, the permittivity and the bonds.", "properties": {}}, "caveats": ["The potential feels no long-range field, and it sets where the ions near the interface end up, and so the interface's dipole. Melting eight pairs again in r²SCAN moved their mean barriers by up to 0.7 eV, and the standard errors leave that out.", "A stack has a gap if r²SCAN gives it over 0.3 eV at its one k-point. The others are averaged in, and the mean is unsound if they are the majority.", "By our own rule, a cell is partly crystallised if its cations' strongest Bragg peak is over half a perfect crystal's. Glassy ones have 0.15 to 0.4 of it, and some lie between.", "The hybrid's gaps of these glasses can miss those of real films by about 2 eV either way. Silica's is 9.9 eV against a measured 8.9 (Afanas'ev and Stesmans, 2000)."], "this_stack": {"electron_barrier_ev": 2.203, "hole_barrier_ev": 2.585, "r2scan_gap_at_one_k_point_ev": 1.081}, "mean_of_all_stacks": {"electron_barrier_ev": 2.457, "hole_barrier_ev": 2.331, "percent_with_a_gap": 80.0}, "partly_crystallised": false, "strongest_bragg_peak_of_the_cations": 0.316, "mean_atom_of_the_channel_faces": {"bonds_to_insulator_anions": 2.125, "bonds_to_insulator_cations": 0.125, "bonds_along_the_face": 0.0, "share_with_under_four_bonds": 0.0}, "largest_force_left_ev_angstrom": 0.09, "quench_ps": 13.8, "structure_from_learned_potential": {"lattice_angstrom": [[11.814, 0.0, 0.0], [0.0, 11.814, 0.0], [0.0, 0.0, 33.853]], "sites_fractional": [["Ga", 0.9708, 0.9918, 0.4326], ["Ga", 0.2652, 0.2878, 0.4368], ["Ga", 0.041, 0.5252, 0.4372], ["Ga", 0.2407, 0.7494, 0.4349], ["Ga", 0.5339, 0.0485, 0.4503], ["Ga", 0.7423, 0.2462, 0.4308], ["Ga", 0.5173, 0.4452, 0.4417], ["Ga", 0.726, 0.8206, 0.4538], ["As", 0.1367, 0.3888, 0.3912], ["Sb", 0.3753, 0.1239, 0.398], ["As", 0.116, 0.8733, 0.3921], ["Sb", 0.3946, 0.6196, 0.4], ["As", 0.6332, 0.3739, 0.3886], ["Sb", 0.8714, 0.1268, 0.3858], ["As", 0.6153, 0.886, 0.3945], ["Sb", 0.8671, 0.6382, 0.4042], ["Ga", 0.0184, 0.2585, 0.3485], ["Ga", 0.2401, 0.0002, 0.3506], ["Ga", 0.9989, 0.7412, 0.351], ["Ga", 0.2524, 0.511, 0.3492], ["Ga", 0.5055, 0.2447, 0.3492], ["Ga", 0.7332, 0.9923, 0.3476], ["Ga", 0.5149, 0.7517, 0.3509], ["Ga", 0.754, 0.514, 0.3509], ["As", 0.125, 0.125, 0.3053], ["Sb", 0.375, 0.375, 0.3053], ["As", 0.125, 0.625, 0.3053], ["Sb", 0.375, 0.875, 0.3053], ["As", 0.625, 0.125, 0.3053], ["Sb", 0.875, 0.375, 0.3053], ["As", 0.625, 0.625, 0.3053], ["Sb", 0.875, 0.875, 0.3053], ["Ga", 0.0087, 0.0, 0.2617], ["Ga", 0.2413, 0.25, 0.2617], ["Ga", 0.0087, 0.5, 0.2617], ["Ga", 0.2413, 0.75, 0.2617], ["Ga", 0.5087, 0.0, 0.2617], ["Ga", 0.7413, 0.25, 0.2617], ["Ga", 0.5087, 0.5, 0.2617], ["Ga", 0.7413, 0.75, 0.2617], ["As", 0.125, 0.375, 0.2181], ["Sb", 0.375, 0.125, 0.2181], ["As", 0.125, 0.875, 0.2181], ["Sb", 0.375, 0.625, 0.2181], ["As", 0.625, 0.375, 0.2181], ["Sb", 0.875, 0.125, 0.2181], ["As", 0.625, 0.875, 0.2181], ["Sb", 0.875, 0.625, 0.2181], ["Ga", 0.0087, 0.25, 0.1745], ["Ga", 0.2413, 0.0, 0.1745], ["Ga", 0.0087, 0.75, 0.1745], ["Ga", 0.2413, 0.5, 0.1745], ["Ga", 0.5087, 0.25, 0.1745], ["Ga", 0.7413, 0.0, 0.1745], ["Ga", 0.5087, 0.75, 0.1745], ["Ga", 0.7413, 0.5, 0.1745], ["As", 0.125, 0.125, 0.1309], ["Sb", 0.375, 0.375, 0.1309], ["As", 0.125, 0.625, 0.1309], ["Sb", 0.375, 0.875, 0.1309], ["As", 0.625, 0.125, 0.1309], ["Sb", 0.875, 0.375, 0.1309], ["As", 0.625, 0.625, 0.1309], ["Sb", 0.875, 0.875, 0.1309], ["Ga", 0.0143, 0.9963, 0.0878], ["Ga", 0.2432, 0.2467, 0.0866], ["Ga", 0.0072, 0.5049, 0.0885], ["Ga", 0.2518, 0.7359, 0.0864], ["Ga", 0.5071, 0.0046, 0.0884], ["Ga", 0.7462, 0.2443, 0.0863], ["Ga", 0.5131, 0.4981, 0.0851], ["Ga", 0.7388, 0.751, 0.0863], ["As", 0.1174, 0.3731, 0.0457], ["Sb", 0.3815, 0.126, 0.0403], ["As", 0.1322, 0.8643, 0.0458], ["Sb", 0.3774, 0.6095, 0.0363], ["As", 0.635, 0.3717, 0.0412], ["Sb", 0.8789, 0.1133, 0.0427], ["As", 0.6203, 0.8838, 0.0442], ["Sb", 0.8774, 0.6259, 0.0419], ["Ga", 0.9881, 0.2673, 0.0022], ["Ga", 0.2739, 0.9588, 0.005], ["Ga", 0.032, 0.7321, 0.9998], ["Ga", 0.2086, 0.4889, 0.9955], ["Ga", 0.5362, 0.2337, 0.9957], ["Ga", 0.7262, 0.009, 0.9972], ["Ga", 0.4937, 0.7762, 0.0009], ["Ga", 0.7901, 0.4634, 0.9989], ["O", 0.3654, 0.5842, 0.793], ["La", 0.3032, 0.7617, 0.8224], ["La", 0.9978, 0.9983, 0.9491], ["O", 0.9994, 0.7871, 0.95], ["La", 0.7204, 0.0656, 0.6117], ["La", 0.5197, 0.7879, 0.898], ["La", 0.2413, 0.6785, 0.9272], ["O", 0.133, 0.91, 0.5427], ["O", 0.2117, 0.7578, 0.7396], ["O", 0.4018, 0.91, 0.6981], ["O", 0.6525, 0.1382, 0.9758], ["O", 0.1108, 0.6912, 0.6486], ["La", 0.535, 0.5946, 0.7441], ["O", 0.8638, 0.9973, 0.5611], ["O", 0.0903, 0.9539, 0.6328], ["O", 0.6853, 0.7386, 0.4999], ["La", 0.3195, 0.5368, 0.5076], ["O", 0.7794, 0.9103, 0.6452], ["La", 0.006, 0.7616, 0.8515], ["O", 0.8654, 0.6832, 0.6261], ["O", 0.7057, 0.8333, 0.8863], ["La", 0.8611, 0.9664, 0.7631], ["La", 0.5226, 0.2355, 0.8804], ["La", 0.8506, 0.322, 0.5923], ["O", 0.1534, 0.2229, 0.8839], ["O", 0.4642, 0.2657, 0.6688], ["La", 0.1704, 0.7538, 0.5846], ["La", 0.1864, 0.426, 0.8646], ["La", 0.9999, 0.2641, 0.7969], ["Mg", 0.7299, 0.7262, 0.8397], ["O", 0.6681, 0.3412, 0.9161], ["O", 0.6197, 0.0728, 0.856], ["O", 0.6278, 0.377, 0.8367], ["O", 0.3824, 0.868, 0.9743], ["O", 0.8661, 0.8964, 0.4629], ["O", 0.8371, 0.2667, 0.4753], ["La", 0.9803, 0.5341, 0.5402], ["O", 0.8611, 0.1163, 0.8085], ["O", 0.5651, 0.0438, 0.6482], ["O", 0.0168, 0.9578, 0.8837], ["O", 0.3415, 0.9546, 0.8065], ["O", 0.8661, 0.3399, 0.9777], ["La", 0.2061, 0.5434, 0.7538], ["La", 0.4991, 0.5267, 0.8418], ["O", 0.7824, 0.4838, 0.5434], ["O", 0.2298, 0.2563, 0.6345], ["O", 0.0306, 0.6375, 0.7874], ["O", 0.3631, 0.1022, 0.8996], ["O", 0.2064, 0.0147, 0.9591], ["La", 0.5335, 0.9884, 0.8026], ["O", 0.4907, 0.1803, 0.788], ["O", 0.8551, 0.3841, 0.7688], ["La", 0.3108, 0.2519, 0.765], ["La", 0.7807, 0.0736, 0.5052], ["La", 0.045, 0.818, 0.4913], ["O", 0.4133, 0.6147, 0.9063], ["Mg", 0.7632, 0.2364, 0.946], ["Mg", 0.0147, 0.2725, 0.4882], ["O", 0.8432, 0.8509, 0.8189], ["Mg", 0.7367, 0.3622, 0.5083], ["La", 0.7956, 0.7956, 0.5747], ["La", 0.4895, 0.2564, 0.5176], ["O", 0.3631, 0.3755, 0.5463], ["La", 0.5518, 0.5051, 0.9441], ["O", 0.2711, 0.1226, 0.7102], ["La", 0.5241, 0.8527, 0.5245], ["O", 0.5836, 0.7173, 0.9613], ["O", 0.9095, 0.7824, 0.7328], ["O", 0.9227, 0.1768, 0.6333], ["O", 0.0009, 0.2564, 0.5473], ["La", 0.2373, 0.0462, 0.4967], ["O", 0.9706, 0.3701, 0.8669], ["O", 0.6302, 0.5966, 0.8864], ["O", 0.4434, 0.061, 0.4983], ["O", 0.2314, 0.1315, 0.5573], ["O", 0.9918, 0.4524, 0.6046], ["O", 0.6372, 0.9505, 0.4779], ["O", 0.8027, 0.9324, 0.959], ["La", 0.1923, 0.0402, 0.852], ["O", 0.3892, 0.3671, 0.4615], ["O", 0.5019, 0.7762, 0.831], ["O", 0.7484, 0.5375, 0.9535], ["O", 0.4606, 0.3008, 0.9544], ["O", 0.0452, 0.966, 0.7201], ["O", 0.1385, 0.6408, 0.4597], ["O", 0.3851, 0.3778, 0.8671], ["La", 0.7876, 0.4584, 0.8758], ["O", 0.6277, 0.6922, 0.6956], ["La", 0.9606, 0.8335, 0.6681], ["O", 0.0653, 0.2128, 0.9596], ["O", 0.6246, 0.1784, 0.4614], ["O", 0.2607, 0.8379, 0.4791], ["La", 0.0439, 0.058, 0.577], ["O", 0.9718, 0.7282, 0.5442], ["O", 0.1388, 0.6262, 0.9862], ["O", 0.0226, 0.4406, 0.4827], ["O", 0.0139, 0.2276, 0.7286], ["O", 0.1742, 0.385, 0.7992], ["O", 0.264, 0.3858, 0.7205], ["O", 0.3532, 0.7573, 0.6063], ["La", 0.6867, 0.576, 0.6422], ["Mg", 0.4704, 0.6463, 0.5907], ["La", 0.3813, 0.1033, 0.6532], ["O", 0.5931, 0.4415, 0.4911], ["O", 0.1723, 0.1315, 0.794], ["La", 0.8035, 0.0127, 0.8677], ["O", 0.6374, 0.6786, 0.5822], ["O", 0.7223, 0.2224, 0.7153], ["O", 0.6848, 0.6173, 0.7958], ["O", 0.363, 0.5897, 0.7054], ["La", 0.792, 0.7322, 0.9373], ["O", 0.1838, 0.5708, 0.5531], ["O", 0.5849, 0.417, 0.7303], ["La", 0.3056, 0.7486, 0.6766], ["O", 0.666, 0.9523, 0.7514], ["O", 0.9114, 0.5284, 0.6945], ["O", 0.1841, 0.241, 0.48], ["Mg", 0.9843, 0.5743, 0.6445], ["Mg", 0.6382, 0.5891, 0.5264], ["Mg", 0.9996, 0.2502, 0.9058], ["O", 0.6912, 0.2297, 0.5455], ["La", 0.2643, 0.2305, 0.9421], ["La", 0.8739, 0.333, 0.6989], ["La", 0.1886, 0.3151, 0.5718], ["La", 0.0874, 0.1325, 0.6776], ["Mg", 0.614, 0.3104, 0.6842], ["O", 0.0289, 0.0433, 0.4803], ["O", 0.8573, 0.65, 0.8741], ["O", 0.1196, 0.8692, 0.8067], ["Mg", 0.0587, 0.7811, 0.7597], ["O", 0.6419, 0.9408, 0.5636], ["O", 0.494, 0.535, 0.6319], ["O", 0.3072, 0.8436, 0.8895], ["Mg", 0.3326, 0.9633, 0.9272], ["O", 0.2294, 0.4441, 0.944], ["O", 0.1722, 0.6381, 0.867], ["O", 0.729, 0.3756, 0.6463], ["La", 0.8584, 0.5956, 0.7578], ["La", 0.6081, 0.892, 0.6908], ["La", 0.6675, 0.2806, 0.7767], ["O", 0.8721, 0.147, 0.9155], ["La", 0.3544, 0.4205, 0.6616], ["La", 0.2316, 0.9649, 0.749], ["O", 0.4642, 0.6411, 0.5315]]}, "structure_after_r2scan": {"lattice_angstrom": [[11.814, 0.0, 0.0], [0.0, 11.814, 0.0], [0.0, 0.0, 33.853]], "sites_fractional": [["Ga", 0.955, 0.9905, 0.4307], ["Ga", 0.252, 0.2913, 0.4357], ["Ga", 0.0356, 0.5316, 0.4363], ["Ga", 0.2339, 0.7595, 0.4341], ["Ga", 0.5124, 0.0646, 0.452], ["Ga", 0.7324, 0.2498, 0.4309], ["Ga", 0.5005, 0.4526, 0.4402], ["Ga", 0.7065, 0.8306, 0.4521], ["As", 0.1299, 0.3942, 0.3899], ["Sb", 0.3677, 0.1291, 0.3971], ["As", 0.1071, 0.8745, 0.3904], ["Sb", 0.3887, 0.6278, 0.3998], ["As", 0.6246, 0.3783, 0.3888], ["Sb", 0.8637, 0.1327, 0.3854], ["As", 0.6076, 0.8881, 0.3907], ["Sb", 0.8627, 0.6401, 0.4033], ["Ga", 0.0168, 0.258, 0.3486], ["Ga", 0.2372, 0.9984, 0.3507], ["Ga", 0.9967, 0.7388, 0.3503], ["Ga", 0.2525, 0.5126, 0.3493], ["Ga", 0.505, 0.2446, 0.3493], ["Ga", 0.7325, 0.9919, 0.347], ["Ga", 0.514, 0.7498, 0.3497], ["Ga", 0.7511, 0.5127, 0.3512], ["As", 0.125, 0.125, 0.3053], ["Sb", 0.375, 0.375, 0.3053], ["As", 0.125, 0.625, 0.3053], ["Sb", 0.375, 0.875, 0.3053], ["As", 0.625, 0.125, 0.3053], ["Sb", 0.875, 0.375, 0.3053], ["As", 0.625, 0.625, 0.3053], ["Sb", 0.875, 0.875, 0.3053], ["Ga", 0.0087, 0.0, 0.2617], ["Ga", 0.2413, 0.25, 0.2617], ["Ga", 0.0087, 0.5, 0.2617], ["Ga", 0.2413, 0.75, 0.2617], ["Ga", 0.5087, 0.0, 0.2617], ["Ga", 0.7413, 0.25, 0.2617], ["Ga", 0.5087, 0.5, 0.2617], ["Ga", 0.7413, 0.75, 0.2617], ["As", 0.125, 0.375, 0.2181], ["Sb", 0.375, 0.125, 0.2181], ["As", 0.125, 0.875, 0.2181], ["Sb", 0.375, 0.625, 0.2181], ["As", 0.625, 0.375, 0.2181], ["Sb", 0.875, 0.125, 0.2181], ["As", 0.625, 0.875, 0.2181], ["Sb", 0.875, 0.625, 0.2181], ["Ga", 0.0087, 0.25, 0.1745], ["Ga", 0.2413, 0.0, 0.1745], ["Ga", 0.0087, 0.75, 0.1745], ["Ga", 0.2413, 0.5, 0.1745], ["Ga", 0.5087, 0.25, 0.1745], ["Ga", 0.7413, 0.0, 0.1745], ["Ga", 0.5087, 0.75, 0.1745], ["Ga", 0.7413, 0.5, 0.1745], ["As", 0.125, 0.125, 0.1309], ["Sb", 0.375, 0.375, 0.1309], ["As", 0.125, 0.625, 0.1309], ["Sb", 0.375, 0.875, 0.1309], ["As", 0.625, 0.125, 0.1309], ["Sb", 0.875, 0.375, 0.1309], ["As", 0.625, 0.625, 0.1309], ["Sb", 0.875, 0.875, 0.1309], ["Ga", 0.0115, 0.9992, 0.0879], ["Ga", 0.2399, 0.249, 0.0866], ["Ga", 0.0057, 0.5065, 0.0883], ["Ga", 0.2474, 0.7384, 0.0866], ["Ga", 0.5054, 0.0063, 0.0888], ["Ga", 0.7418, 0.2477, 0.0869], ["Ga", 0.5104, 0.5006, 0.085], ["Ga", 0.7359, 0.7532, 0.0863], ["As", 0.1129, 0.3739, 0.0454], ["Sb", 0.3766, 0.1257, 0.0411], ["As", 0.1253, 0.8651, 0.0462], ["Sb", 0.3718, 0.6122, 0.0371], ["As", 0.6287, 0.3722, 0.0417], ["Sb", 0.8721, 0.1159, 0.0438], ["As", 0.6158, 0.8851, 0.0446], ["Sb", 0.8718, 0.6259, 0.042], ["Ga", 0.9776, 0.2706, 0.0027], ["Ga", 0.2659, 0.9611, 0.0057], ["Ga", 0.0232, 0.7351, 0.9998], ["Ga", 0.2033, 0.4936, 0.996], ["Ga", 0.5261, 0.2364, 0.9961], ["Ga", 0.719, 0.0128, 0.9982], ["Ga", 0.4852, 0.7801, 0.0016], ["Ga", 0.7793, 0.4652, 0.999], ["O", 0.3489, 0.5958, 0.7932], ["La", 0.2877, 0.7701, 0.8243], ["La", 0.9871, 0.0024, 0.9496], ["O", 0.9925, 0.7885, 0.9496], ["La", 0.7084, 0.0755, 0.6153], ["La", 0.5071, 0.7954, 0.9], ["La", 0.2272, 0.689, 0.9283], ["O", 0.1192, 0.9176, 0.5431], ["O", 0.1826, 0.7643, 0.7364], ["O", 0.3802, 0.918, 0.6968], ["O", 0.6424, 0.1406, 0.9769], ["O", 0.0863, 0.6977, 0.6485], ["La", 0.516, 0.5987, 0.7428], ["O", 0.8484, 0.0096, 0.5626], ["O", 0.0758, 0.9596, 0.6336], ["O", 0.6653, 0.7455, 0.497], ["La", 0.2959, 0.5471, 0.5058], ["O", 0.762, 0.92, 0.6473], ["La", 0.9892, 0.7681, 0.8542], ["O", 0.8416, 0.6923, 0.6252], ["O", 0.6939, 0.8386, 0.8885], ["La", 0.8394, 0.9722, 0.7637], ["La", 0.5066, 0.2413, 0.8779], ["La", 0.8316, 0.3302, 0.5905], ["O", 0.1401, 0.2305, 0.8848], ["O", 0.4488, 0.2668, 0.6676], ["La", 0.1482, 0.7617, 0.5857], ["La", 0.1712, 0.4337, 0.8657], ["La", 0.9797, 0.2747, 0.7969], ["Mg", 0.713, 0.7321, 0.841], ["O", 0.6539, 0.3438, 0.9162], ["O", 0.6012, 0.0728, 0.859], ["O", 0.6149, 0.3844, 0.8359], ["O", 0.3751, 0.8729, 0.9743], ["O", 0.8471, 0.9029, 0.4615], ["O", 0.8247, 0.2746, 0.4751], ["La", 0.9594, 0.5443, 0.5392], ["O", 0.8289, 0.1307, 0.8071], ["O", 0.5439, 0.0424, 0.6458], ["O", 0.0048, 0.9644, 0.8842], ["O", 0.3209, 0.963, 0.805], ["O", 0.8565, 0.3432, 0.9776], ["La", 0.1911, 0.5465, 0.7548], ["La", 0.4855, 0.5351, 0.8416], ["O", 0.7639, 0.4927, 0.5414], ["O", 0.2075, 0.2658, 0.6361], ["O", 0.009, 0.6313, 0.7873], ["O", 0.3484, 0.1099, 0.8999], ["O", 0.1958, 0.0193, 0.9608], ["La", 0.514, 0.993, 0.8046], ["O", 0.4726, 0.1911, 0.7946], ["O", 0.8313, 0.39, 0.7695], ["La", 0.2903, 0.2526, 0.7685], ["La", 0.7465, 0.0751, 0.5091], ["La", 0.0332, 0.8256, 0.4913], ["O", 0.3985, 0.6232, 0.9078], ["Mg", 0.75, 0.2402, 0.9465], ["Mg", 0.9988, 0.2844, 0.4878], ["O", 0.8267, 0.8589, 0.8205], ["Mg", 0.7197, 0.37, 0.5064], ["La", 0.7764, 0.804, 0.5749], ["La", 0.4721, 0.2733, 0.5192], ["O", 0.3388, 0.3883, 0.5457], ["La", 0.537, 0.5075, 0.9439], ["O", 0.2505, 0.128, 0.7123], ["La", 0.5065, 0.8537, 0.5241], ["O", 0.5756, 0.7212, 0.9625], ["O", 0.8915, 0.7892, 0.7341], ["O", 0.9043, 0.1874, 0.6333], ["O", 0.985, 0.2666, 0.5466], ["La", 0.2238, 0.054, 0.4983], ["O", 0.9537, 0.3735, 0.8671], ["O", 0.6159, 0.6041, 0.8865], ["O", 0.428, 0.0813, 0.4998], ["O", 0.2117, 0.1442, 0.5583], ["O", 0.9707, 0.4635, 0.6037], ["O", 0.6104, 0.956, 0.4744], ["O", 0.7953, 0.934, 0.9605], ["La", 0.1768, 0.0475, 0.8533], ["O", 0.3725, 0.3742, 0.4601], ["O", 0.4855, 0.7892, 0.833], ["O", 0.7348, 0.5392, 0.9542], ["O", 0.4481, 0.3074, 0.9564], ["O", 0.0148, 0.9876, 0.7195], ["O", 0.1338, 0.6473, 0.4574], ["O", 0.3701, 0.3863, 0.8671], ["La", 0.7727, 0.4615, 0.8752], ["O", 0.6002, 0.7004, 0.6932], ["La", 0.9453, 0.8437, 0.6698], ["O", 0.0533, 0.2153, 0.9601], ["O", 0.6118, 0.1879, 0.4609], ["O", 0.2552, 0.8464, 0.4785], ["La", 0.0294, 0.0665, 0.5786], ["O", 0.9497, 0.7385, 0.5433], ["O", 0.1321, 0.6305, 0.9876], ["O", 0.0165, 0.4507, 0.4823], ["O", 0.0037, 0.2585, 0.7278], ["O", 0.1583, 0.3893, 0.8006], ["O", 0.2623, 0.3899, 0.7242], ["O", 0.3317, 0.7578, 0.6056], ["La", 0.666, 0.5808, 0.6418], ["Mg", 0.4492, 0.6492, 0.589], ["La", 0.3617, 0.1028, 0.6555], ["O", 0.5762, 0.4494, 0.4894], ["O", 0.1425, 0.1341, 0.7953], ["La", 0.7864, 0.0192, 0.8687], ["O", 0.6154, 0.6891, 0.5802], ["O", 0.7031, 0.2209, 0.7142], ["O", 0.6641, 0.6271, 0.7961], ["O", 0.3423, 0.5952, 0.7049], ["La", 0.7793, 0.7336, 0.9386], ["O", 0.1607, 0.5843, 0.551], ["O", 0.5795, 0.4278, 0.7269], ["La", 0.2863, 0.7542, 0.6759], ["O", 0.6433, 0.9606, 0.7526], ["O", 0.8761, 0.5373, 0.693], ["O", 0.1631, 0.2412, 0.4763], ["Mg", 0.9582, 0.5839, 0.6442], ["Mg", 0.62, 0.5971, 0.5246], ["Mg", 0.9856, 0.2555, 0.9067], ["O", 0.6727, 0.2415, 0.5448], ["La", 0.2526, 0.2371, 0.9429], ["La", 0.8488, 0.3425, 0.6984], ["La", 0.1672, 0.3273, 0.5734], ["La", 0.0687, 0.15, 0.6788], ["Mg", 0.5966, 0.3134, 0.6835], ["O", 0.0297, 0.0274, 0.4763], ["O", 0.842, 0.6535, 0.8745], ["O", 0.101, 0.867, 0.8071], ["Mg", 0.0368, 0.7751, 0.7623], ["O", 0.6307, 0.9573, 0.5588], ["O", 0.4751, 0.536, 0.6297], ["O", 0.2916, 0.8535, 0.8902], ["Mg", 0.3209, 0.9712, 0.928], ["O", 0.2153, 0.4472, 0.9444], ["O", 0.1571, 0.6467, 0.8682], ["O", 0.7081, 0.3776, 0.644], ["La", 0.8335, 0.5996, 0.7582], ["La", 0.5872, 0.8991, 0.6912], ["La", 0.6562, 0.2769, 0.7775], ["O", 0.8589, 0.1505, 0.9161], ["La", 0.3398, 0.4217, 0.6628], ["La", 0.2018, 0.9688, 0.7491], ["O", 0.4447, 0.6494, 0.5293]]}, "definitions": "The barrier for holes is the channel's valence edge less the insulator's, and that for electrons is the insulator's conduction edge less the channel's. By our own rule, the glass's valence edge passes over one filled level for every 20 anions, which in oxides usually puts it 0.2 to 0.7 eV under the highest, and with nitrogen can put it further. Its conduction edge passes over up to as many empty levels that are spread over fewer than ten atoms.", "run_times": ["r²SCAN and HSE06 on the channel's crystal in our DFT code (8 atoms): 91 s on 16 vCPUs (AMD EPYC).", "melt, quench and vibrations of the glass with PET-MAD, 6 runs (96 atoms): 672 to 782 s each on 4 vCPUs (Intel Xeon).", "r²SCAN relaxation of the glass in our DFT code, 6 runs (96 atoms): 94 to 1,003 s each on 16 vCPUs (AMD EPYC).", "levels of the glass in our DFT code, once with HSE06 and twice with dielectric-dependent PBE0, 6 runs (96 atoms): 298 to 543 s each on 16 vCPUs (AMD EPYC, Intel Xeon).", "melt and quench of the insulator on the channel with PET-MAD, 10 runs (232 atoms): 856 to 1,447 s each on 16 vCPUs (AMD EPYC, Intel Xeon).", "r²SCAN relaxation of the stack in our DFT code, 10 runs (232 atoms): 321 to 669 s each on 16 vCPUs (Intel Xeon)."]}